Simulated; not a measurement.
{"formula": "FeRh4Pt", "space_group": "P4/mmm", "property": "orbital make-up of the electronic states", "method": {"name": "r²SCAN, with Löwdin's projections of the states", "program": "our DFT code", "known_error": "In our tests on 61 crystals, our DFT code and VASP agreed within 0.05 eV on a centre and 1 point on a share nine times in ten, but another choice of orbitals often changes a share by 10 to 60% of itself, and typically moves a centre by 0.1 eV, or by 0.3 for an early metal's d and 0.7 for a metal's p."}, "notes": ["Our DFT code projects the states on free atoms' orbitals, made orthogonal by Löwdin's method, and our own script averages over energy, so counts and shares are approximate.", "A shell's centre is the mean energy of the middle 80% of its filled states, over all its element's atoms, and its marks are the means around their 10% and 90% points. Its count includes its share of the bonds, so a formally empty shell has one too.", "Energies are from the Fermi level, and states are counted down to −12 eV. A shell may have gaps between its marks, so its centre is a mean and needn't be a level. Weight in a distant band can pull a mark far out, and the centre too.", "Densities of states are of both spins, and are converged to about 5%, except beside narrow peaks and in dips. Those at the Fermi level are averaged over about 0.1 eV, so beside a steep edge they take in its tail.", "The rest of the states lies in shells that aren't named, such as most elements' outer s, or in no orbital, as between the atoms. Most metals' empty p shells aren't projected on, so their neighbours' counts and shares take in part of that weight.", "These states are calculated without spin–orbit coupling, which would split Pt 5d.", "The remaining notes are on the crystal's structure and ground state.", "r²SCAN puts the magnetic metals Cr, Fe and Co too low in energy beside many of their compounds, so one that has been made can seem unstable, most of all where that element is among its competing phases.", "r²SCAN can give a metal moments that are too large, or that the real one lacks, and can choose the wrong order."], "structure": {"cell": {"a": 2.715, "c": 11.22}, "sites": [["Fe", "1a", 0, 0, 0], ["Rh", "2g", 0, 0, 0.3246], ["Rh", "2h", 0.5, 0.5, 0.1559], ["Pt", "1d", 0.5, 0.5, 0.5]], "relaxed_in": "r²SCAN", "starting_structure": "a calculated one from the Alexandria database"}, "values": {"filled_shells": {"Fe 3d": {"electrons_per_atom": 6.5, "centre_eV": -3.65, "lower_mark_eV": -5.4, "upper_mark_eV": -1.1}, "Rh 4d": {"electrons_per_atom": 8.2, "centre_eV": -2.97, "lower_mark_eV": -5.5, "upper_mark_eV": -0.7}, "Pt 5d": {"electrons_per_atom": 8.8, "centre_eV": -3.88, "lower_mark_eV": -6.2, "upper_mark_eV": -1.1}}, "states_at_the_fermi_level_per_eV_per_atom": 1.06, "mean_states_per_eV_per_atom_in_ranges_from_the_fermi_level": {"−1.5 to 0 eV": 1.2, "−0.3 to 0 eV": 1.13, "0 to 0.3 eV": 1.33, "0 to 1.5 eV": 1.06}, "shares_at_the_fermi_level_percent": {"Rh 4d": 74, "Pt 5d": 14, "Fe 3d": 7, "the rest": 6}, "states_at_the_fermi_level_per_eV_per_atom_of_its_element": {"Fe 3d": 0.42, "Rh 4d": 1.17, "Pt 5d": 0.89}}, "ground_state": {"method": "r²SCAN", "program": "our DFT code", "energy_above_hull_meV_per_atom": 92, "magnetic_order": "antiferromagnetic"}, "notes_on_the_results": {"notes": ["Within 1.5 eV of the Fermi level the density of states, per eV and atom and averaged over about 0.1 eV, is highest (1.54) at the lower end of that range. Within 1.5 eV of the Fermi level it is lowest (0.56) at the upper end of that range."]}, "run_times": {"this_property": ["Our DFT code, r²SCAN single point with density of states (12 atoms, 9×9×9 k-mesh, 17×17×17 k-mesh for the density of states, spin-polarised): 93 s on 16 vCPUs (Intel Xeon)."]}}